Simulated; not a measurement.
{"what": "Modifying a surface, as before an etch: added HBr, on bare monoclinic HfO₂(-111)", "coverage": "14 HBr molecules in the cell, which is 10.7 per nm², or 14/3 for each (1×1) cell of the unreconstructed face", "series": "The coverage changes, through 1, 2, 4, 7, 9 and 14 in the cell.", "method": "Plane-wave PAW DFT in our DFT code, with a smooth cutoff centred on 570 eV, a Γ-centred 2×2 mesh, a dipole correction, and Gaussian smearing of 0.02 eV, extrapolated to zero. Slabs and gases were relaxed in r²SCAN+rVV10. RPBE, rev-vdW-DF2 and HSE06 are single points on the r²SCAN+rVV10 structures and lattice, and of those only rev-vdW-DF2 has dispersion. The cell keeps the untreated lattice, so a modified layer can be strained. Energies have no zero-point, thermal or spin–orbit terms, and none is a barrier. Each slab's energy had a search for lower electronic states, spin-polarised ones included (a lighter one in HSE06). Each gas is the lowest of a few shapes, in each functional's own lowest spin, which needn't be the measured ground state.", "starting_surface": "Hf₃₆O₇₂, over 131.0 Å². The slab was cut from the bulk crystal, with 3 trilayers, of which the lowest is held. Its back is bare and relaxed.", "search": "Basin hopping with short anneals, on the learned potentials PET-MAD-XS and PET-MAD-S (1.6), which have no spin, tried 12,599 structures, with the added atoms on the surface, in its bonds and beneath it. From the lowest, 400 more were tried on another learned potential. The lowest structures on like materials, at a neighbouring coverage (after a further search) and with other added elements were also tried here, first on a learned potential. The structure shown was missed by this coverage's own search, and found by a further search from a neighbouring coverage's lowest. The surface's own atoms could move, but none was added or lost. A structure didn't count if a molecule had come off (but for a hydride that hydrogen bonds hold), if two like added atoms had bonded, if one lay among the held atoms, or if it stood over 6 Å above the starting top. As that limit had refused lower structures here, a last search of 4,011 more, and then on the other potential, allowed 9 Å. DFT calculated 26 of them and relaxed 21, with PET-MAD-S choosing the optimiser's steps. The lowest in this cell needn't be the real surface's form, nor one that it can reach.", "known_errors": "This surface's values haven't been checked against measurements. On elemental metals, r²SCAN+rVV10 overbound 14 measured adatoms by a mean 12% of their bonds (0.41 eV), and RPBE erred by 5%. Against nine measured enthalpies of reactions among main-group gases, the bare electronic energies were off by a mean 2% (0.16 eV) in r²SCAN+rVV10, 8% in RPBE, 5% in rev-vdW-DF2 and 2% in HSE06. Against four of tungsten's fluorides, which also lack spin–orbit coupling, r²SCAN+rVV10 overbound by a mean 7% (0.9 eV). Removal energies haven't been checked against measurements, and aren't etch rates. They can jump by several eV between coverages, with how well the hole heals. Of about 1,600 whose remaining atoms another calculation also reached, a fifth were over 10% lower with the rest in its lowest known form. RPBE's removal energies can be far below the others'. In one test each on Si, TiN and HfO₂, relaxing the slabs in RPBE at its own volume raised them by 1, 5 and 19% (up to 0.65 eV), which closed under a fifth of that difference. A second search, twice as hard and from another seed, ended over 0.05 eV a cell above or below the first in 3 of 78 plain overlayers, and in 33 of 76 rebuilt layers. Those 33 differed by a median 3% of the mean reaction energy (0.04 eV), and four by over 10%. On the same structures and one k-point, VASP differed from our DFT code by a mean 0.7% in both 173 reaction energies (0.01 eV) and 100 removal energies (0.03 eV). Lower structures can still have been missed. A rebuilt layer's shift of levels depends on the structure that its search ended in, which all the methods share. In 76 such layers a second search moved it by a mean 22% (0.24 eV) in r²SCAN+rVV10, and by up to 2 eV, with a change of sign. It moved 78 plain overlayers' shifts by a mean 4%, and seven of those by 0.05 to 0.5 eV.", "lowest_structure_in_r²SCAN+rVV10": "Back bonds broken in the cell: 6. Added atoms that lie beneath a neighbour, other than H on N, O or a halogen: 0. Still whole: 6 of the 14 HBr. New bonds among the surface's own atoms: 3 Hf–O. Formed, and still on the surface: 3 H₂O (3 bonded to an atom of the surface).", "reaction_energies_eV (negative is downhill)": [{"reaction": "HBr(g) → HBr(surface, split or whole)", "mean_from_the_starting_surface": {"r²SCAN+rVV10": -1.05, "RPBE": -0.36, "rev-vdW-DF2": -0.89, "HSE06": -0.75}, "methods_on_its_sign": "they agree", "mean_from_9_to_14_in_the_cell": {"RPBE": 0.06, "rev-vdW-DF2": -0.26, "HSE06": -0.07}}], "taking_off_an_atom": {"about": "The energy to take one atom of the surface into the gas, alone or with ligands from within 5 Å. PET-MAD-S ranked up to 12 unlike atoms that have enough within that reach, mostly with only their own and the nearest others, and DFT relaxed what the easiest of those left behind. That had no further search, so each value is an upper bound on its reaction's energy in this cell. A lone atom was taken from a modified site. Bonds and moves are net changes, since a like atom can drop into the hole. Only these products were tried.", "from_this_surface": [{"leaves_as": "HfBr₄(g)", "its_unpaired_electrons_in_r²SCAN+rVV10": 0, "energy_eV": {"RPBE": 0.09, "rev-vdW-DF2": 3.15, "HSE06": 2.25}, "methods_on_the_sign": "they agree", "bonds_cut": {"Hf–O": 6, "Hf–Br": 2, "Br–H": 3}, "net_bonds_gained_by_the_rest": {"O–H": 1, "Br–H": 2, "Hf–Br": -2}, "its_ligands": "It had 1 of its 4 ligands, but by the net change it left 1 of those behind, and took 4 from other atoms.", "atoms_tried": 10, "largest_move_of_the_rest_Å": 5.25, "with_the_rest_in_its_lowest_known_form": {"about": "Another calculation reached a lower structure of the remaining atoms, by taking HfBr₄ off the surface with added HBr (14 in the cell), in another structure of that surface. Getting there from this one may take several hops, which weren't calculated.", "energy_eV": {"r²SCAN+rVV10": 3.01, "RPBE": 0.2, "rev-vdW-DF2": 2.5, "HSE06": 1.69}}}, {"leaves_as": "H₂O(g)", "its_unpaired_electrons_in_r²SCAN+rVV10": 0, "energy_eV": {"RPBE": 0.74, "rev-vdW-DF2": 1.03, "HSE06": 1.01}, "methods_on_the_sign": "they agree", "bonds_cut": {"Hf–O": 1}, "net_bonds_gained_by_the_rest": {"Hf–Br": 1}, "its_ligands": "It had 2 of its 2 ligands already.", "atoms_tried": 12, "largest_move_of_the_rest_Å": 2.08}]}, "the_modified_layer": {"about": "All in r²SCAN+rVV10, as means over each group. For the surface's own atoms, two numbers are the values before and after the modification. Bonds are judged by distance. A back bond joins two of the starting surface's atoms, other than H and terminal groups, and counts as broken once it's 25% longer or another atom has gone into it. ICOHP (more negative for a stronger covalent bond, and not a bond energy) and the bond order ICOBI come from our DFT code's own, still provisional projection, and compare only between bonds of the same elements. Bader's charges are left out where their basins are in doubt. Löwdin's depend on the projection, and show only trends.", "added_atoms": [{"atoms": "6 Br, bonded to 1 H", "height_over_those_Å": 0.29, "Bader_charge_e": -0.19, "Löwdin_charge_e": -0.13, "Br–H": {"length_Å": 1.443, "ICOHP_eV": -6.67, "ICOBI": 0.88}}, {"atoms": "4 Br, bonded to 2 Hf", "height_over_those_Å": 2.06, "Bader_charge_e": -0.62, "Löwdin_charge_e": -0.22, "Br–Hf": {"length_Å": 2.741, "range_Å": [2.64, 3.07], "ICOHP_eV": -3.13, "ICOBI": 0.52}}, {"atoms": "4 Br, bonded to 1 Hf", "height_over_those_Å": 2.72, "Bader_charge_e": -0.65, "Löwdin_charge_e": -0.4, "Br–Hf": {"length_Å": 2.792, "range_Å": [2.69, 2.89], "ICOHP_eV": -2.93, "ICOBI": 0.52}}, {"atoms": "8 H, bonded to 1 O", "height_over_those_Å": 0.62, "Bader_charge_e": 0.62, "Löwdin_charge_e": 0.39, "H–O": {"length_Å": 0.985, "ICOHP_eV": -8.68, "ICOBI": 0.7}}, {"atoms": "6 H, bonded to 1 Br", "height_over_those_Å": -0.29, "Bader_charge_e": 0.19, "Löwdin_charge_e": 0.19, "H–Br": {"length_Å": 1.443, "ICOHP_eV": -6.67, "ICOBI": 0.88}}], "lowest_and_highest_added_atom_over_the_starting_top_Å": [0.47, 5.47], "mean_distance_to_the_nearest_like_added_atom_Å": {"H": 2.33, "Br": 3.59}, "the_surface's_atoms": [{"atoms": "6 Hf, bonded to 1 Br of the added atoms", "rise_Å": -0.09, "Bader_charge_e": [2.69, 2.67], "change_of_Löwdin_charge_e": -0.12, "back_bonds_an_atom": {"before": 6.5, "kept": 6.0, "broken": 0.5}, "kept_back_bonds": {"to": "O", "length_Å": [2.163, 2.13], "ICOHP_eV": [-4.3, -4.5], "ICOBI": [0.529, 0.532]}}, {"atoms": "3 Hf, bonded to 2 Br of the added atoms", "rise_Å": 0.03, "Bader_charge_e": [2.69, 2.65], "change_of_Löwdin_charge_e": -0.15, "back_bonds_an_atom": {"before": 6.0, "kept": 5.0, "broken": 1.0}, "kept_back_bonds": {"to": "O", "length_Å": [2.171, 2.108], "ICOHP_eV": [-4.33, -4.75], "ICOBI": [0.541, 0.573]}}, {"atoms": "2 O, bonded to 1 H of the added atoms", "rise_Å": 0.02, "Bader_charge_e": [-1.37, -1.35], "change_of_Löwdin_charge_e": 0.07, "back_bonds_an_atom": {"before": 3.0, "kept": 3.0}, "kept_back_bonds": {"to": "Hf", "length_Å": [2.17, 2.239], "ICOHP_eV": [-4.51, -3.32], "ICOBI": [0.587, 0.376]}}, {"atoms": "3 O, bonded to 2 H of the added atoms", "rise_Å": 0.89, "Bader_charge_e": [-1.25, -1.26], "change_of_Löwdin_charge_e": 0.03, "back_bonds_an_atom": {"before": 2.0, "kept": 0.0, "broken": 2.0, "new": {"Hf": 1.0}}}], "broken_back_bonds_in_the_cell": 6, "held_by_hydrogen_bonds_alone": {"HBr": 6}}, "levels_eV": {"about": "The edges are the highest filled and lowest empty levels on the mesh, from the vacuum over the top face. The whole slab's are often states of its untreated back, so the upper half's take only levels with a third or more of their weight above about the starting slab's middle, and can jump by 1 eV or more as a level crosses that share. They are a thin slab's, which may be surface states, and aren't the bulk's ionisation energy or electron affinity.", "edges": {"r²SCAN+rVV10": {"before": {"whole_slab": [-6.84, -2.36], "upper_half": [-6.84, -2.36]}, "after": {"whole_slab": [-7.31, -3.81], "upper_half": [-7.31, -3.81]}}, "HSE06": {"before": {"whole_slab": [-7.53, -1.91], "upper_half": [-7.53, -1.91]}, "after": {"whole_slab": [-7.8, -3.42], "upper_half": [-7.8, -3.42]}}}, "rise_of_the_vacuum_level_over_the_held_atoms'_potential": {"rev-vdW-DF2": 1.13, "HSE06": 1.35}}, "other_structures": {"others_that_r²SCAN+rVV10_relaxed_to_within_0.01_to_0.2_eV_a_cell": 3, "some_with_other_sites_or_bonds (which needn't be the next lowest)": [{"r²SCAN+rVV10_energy_above_this_one_eV_a_cell": 0.21, "added_atoms": "10 H bonded to 1 O; 5 Br bonded to 1 Hf; 4 Br bonded to 1 H; 4 Br bonded to 2 Hf; 4 H bonded to 1 Br; 1 Br held by hydrogen bonds alone. Broken bonds of the surface's own: 6. New ones: 1."}, {"r²SCAN+rVV10_energy_above_this_one_eV_a_cell": 0.22, "added_atoms": "10 H bonded to 1 O; 5 Br bonded to 2 Hf; 4 Br bonded to 1 H; 4 Br bonded to 1 Hf; 4 H bonded to 1 Br; 1 Br held by hydrogen bonds alone. Broken bonds of the surface's own: 6. New ones: 1."}, {"r²SCAN+rVV10_energy_above_this_one_eV_a_cell": 0.22, "added_atoms": "7 Br bonded to 1 H; 7 H bonded to 1 Br; 7 H bonded to 1 O; 4 Br bonded to 2 Hf; 3 Br bonded to 1 Hf. Broken bonds of the surface's own: 6. New ones: 3."}]}, "structure": {"about": "Relaxed in r²SCAN+rVV10, in Cartesian Å, and without its 63 deepest atoms.", "cell": [[11.87, 0.0, 0.0], [-4.945, 11.033, 0.0], [0.0, 0.0, 28.0]], "added": ["Br 5.16 8.42 16.25", "H 3.79 8.43 15.80", "Br 1.35 8.27 15.31", "H 5.93 10.44 15.28", "H 1.10 6.86 15.19", "Br 3.93 0.43 14.85", "Br 0.93 4.40 14.84", "H 6.32 0.51 14.82", "Br 7.76 0.67 14.81", "Br 11.46 0.61 14.72", "H -0.29 4.27 14.07", "H 4.00 1.50 13.88", "Br 9.71 3.58 12.68", "Br 4.10 7.55 12.60", "H 10.64 0.10 12.52", "Br 4.73 3.22 12.43", "Br -0.98 7.09 12.32", "H 4.88 9.80 12.29", "H 2.43 6.35 12.12", "H 8.21 2.19 12.12", "H 6.63 2.15 11.98", "H 0.87 6.07 11.96", "Br -2.94 10.27 11.83", "Br 6.92 6.24 11.54", "Br 1.12 9.92 11.54", "Br 0.72 2.55 11.49", "H 9.40 5.42 11.29", "H 4.09 5.13 11.25"], "others": ["O 5.22 10.61 11.85", "O 1.77 5.82 11.60", "O 7.47 1.88 11.54", "O 9.46 5.31 10.31", "O 4.01 5.29 10.28", "O 3.28 1.61 10.13", "O 3.91 9.09 10.09", "O 9.63 1.62 10.00", "Hf 4.97 7.34 9.96", "Hf -1.29 3.47 9.93", "Hf -0.68 10.85 9.82", "O 6.36 8.80 9.80", "O -1.51 8.92 9.71", "O 0.01 5.08 9.69", "Hf 4.52 3.14 9.65", "O 5.67 1.39 9.64", "Hf -1.10 6.98 9.64", "Hf 5.16 10.67 9.64", "O 6.48 3.79 9.50", "Hf 1.92 5.64 9.45", "Hf -3.59 9.35 9.42", "Hf 7.61 1.98 9.41", "O 0.87 7.49 9.40", "O 0.20 0.14 9.35", "Hf 1.51 1.67 9.13", "Hf 7.67 5.38 9.12", "Hf 2.15 9.06 9.12", "O 2.49 3.72 8.87", "O -3.23 7.32 8.86", "O 8.02 0.03 8.81", "O 3.25 7.17 8.67", "O 8.86 3.63 8.63", "O -2.38 10.93 8.55", "O 5.97 6.33 8.42", "O -0.20 2.70 8.38", "O 0.47 10.08 8.32", "O -1.14 6.54 7.62", "O 5.15 10.24 7.61", "O 4.51 2.90 7.61", "O 1.62 5.59 7.27", "O -3.97 9.27 7.26", "O 7.25 1.95 7.24", "O 2.46 9.16 7.04", "O 8.00 5.51 7.03", "O 1.79 1.85 7.02"]}, "run_times": ["r²SCAN+rVV10 relaxation of the starting surface in our DFT code, with other functionals' single points (108 atoms): 774 s on 16 vCPUs (AMD EPYC).", "r²SCAN+rVV10 relaxations of a gas in our DFT code, with other functionals' single points, 3 runs (2 to 5 atoms): 159 to 800 s each on 8 vCPUs (AMD EPYC).", "relaxations with the treatment undone, on the learned potential PET-MAD-S (1.6): 42 s on 16 vCPUs (AMD EPYC 9755).", "HSE06 single points in our DFT code, from r²SCAN+rVV10's states (108 atoms): 64 s on one H200.", "basin hopping on the learned potentials PET-MAD-XS and PET-MAD-S (1.6), 4 runs (136 atoms): 3,113 to 6,987 s each on 16 vCPUs (AMD EPYC, Intel Xeon).", "random changes to structures, with no calculation, 3 runs: 7 to 9 s each on 4 vCPUs (AMD EPYC, Intel Xeon).", "relaxations with a learned potential, and not DFT, 7 runs (136 atoms): 2 to 54 s each on one shared H100.", "r²SCAN+rVV10 relaxations of a coverage's candidates in our DFT code, with other functionals' single points, 3 runs (136 atoms): 2,830 to 4,826 s each on 16 vCPUs (AMD EPYC, AMD EPYC 9755, Intel Xeon 6975P-C).", "r²SCAN+rVV10 relaxations of the surfaces that products leave behind, in our DFT code, with other functionals' single points (131 atoms): 5,420 s on 16 vCPUs (Intel Xeon 6975P-C).", "HSE06 single points in our DFT code, from r²SCAN+rVV10's states (136 atoms): 169 s on one H100."]}